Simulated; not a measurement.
{"formula": "KNdGeS4", "space_group": "P2_1", "property": "lattice thermal conductivity", "of": {"temperature_K": 600}, "method": {"name": "the phonons' Boltzmann equation with three-phonon, four-phonon and isotope scattering, and wave-like tunnelling between branches, on forces from r²SCAN+rVV10", "program": "Our DFT code, phono3py 4.13 and FourPhonon 1.3, with our own scripts for the force constants", "known_error": "In our test of r²SCAN near 300 K on 7 crystals with such strongly damped phonons, it was typically a factor of 1.4 from the measured value, and mostly too low."}, "notes": ["The crystal is taken as perfectly ordered, and any mixing of its elements on one kind of site, as in a solid solution, would usually lower the conductivity, and greatly if their masses differ widely.", "The conductivity is a mean over directions, for the perfect lattice as it is at 0 K, whether or not that survives to this temperature.", "The force constants were fitted to the forces in 142 randomly displaced supercells, with Born charges found by perturbation theory in our DFT code with r²SCAN.", "The strongest bonds set the cubic forces' share, which says little of a loosely held atom.", "The carriers' medians are weighted by the heat that each mode carries, and that of the free path needn't be the product of the other two. These medians follow whichever modes still carry the heat, so more scattering can raise them.", "The carriers' speed along a direction is only its part that way, and the figures that name no direction are of the mean.", "Branches are counted from the lowest at each wavevector.", "The phonons' mesh has 567 wavevectors, and a listed mode's share of the heat is that of all its equivalent wavevectors together. The modes nearest Γ also stand for the longer waves that the mesh misses, so their shares, and those of the lowest frequencies, depend on the mesh. The four-phonon rates are sampled at random, so the lifetime and share of a mode that is scattered mostly that way can be far off.", "Tunnelling between branches is in the conductivity, and is left out of the shares of the heat and of the medians.", "The 4f levels of Nd, which scatter phonons and hold heat in a real crystal, are left out.", "Wavevectors q are in the reciprocal axes of the conventional cell.", "Our tests of these vibrations against measurement had no crystal with a partly filled 4f shell in the core.", "The remaining notes are on the crystal's structure and ground state.", "Nd is calculated as trivalent, with its 4f electrons held in the core, so their moment and levels are left out. Its PAW file is pslibrary's, regenerated with an added f projector that was set by agreement with VASP.", "The gap in r²SCAN+rVV10 is usually too narrow, but the 4f levels that are left out, above all Pr's and Tb's, can really lie inside a wide gap, and make the real one narrower still."], "caution": "Some of these results are doubtful; see the notes after them.", "structure": {"cell": {"a": 6.591, "b": 6.696, "c": 8.566, "beta": 107.71}, "sites": [["K", "2a", 0.2331, 0, 0.4353], ["Nd", "2a", 0.2706, 0.0131, 0.9467], ["Ge", "2a", 0.2804, 0.4831, 0.1843], ["S", "2a", 0.0823, 0.4804, 0.3467], ["S", "2a", 0.0818, 0.4322, 0.9273], ["S", "2a", 0.4767, 0.7433, 0.7693], ["S", "2a", 0.4833, 0.7525, 0.2157]], "relaxed_in": "r²SCAN+rVV10", "starting_structure": "a calculated one from the Materials Project"}, "values": {"conductivity_W_per_m_K": 0.56, "conductivity_by_axis_W_per_m_K": {"a": 0.75, "b": 0.6, "c": 0.39}, "principal_conductivities_W_per_m_K": [0.33, 0.6, 0.75], "isotopically_pure_conductivity_W_per_m_K": 0.56, "conductivity_in_100_nm_grains_W_per_m_K": 0.51, "conductivity_by_axis_within_one_100_nm_grain_W_per_m_K": {"a": 0.67, "b": 0.56, "c": 0.36}, "frequency_below_which_heat_is_carried_in_100_nm_grains_cm-1": {"50%": 34, "90%": 160}, "percent_of_heat_by_the_lowest_three_branches_in_100_nm_grains": 78, "lattice_thermal_diffusivity_mm2_per_s": 0.36, "isochoric_heat_capacity_MJ_per_m3_K": 1.57, "heat_carriers": {"median_free_path_nm": 7.2, "median_speed_km_per_s": 2.0, "median_lifetime_ps": 3.2, "percent_of_heat_capacity_that_carries_half_the_heat": 0.72}, "heat_carriers_along_the_best_direction": {"median_speed_km_per_s": 1.7, "median_lifetime_ps": 3.4, "percent_of_heat_capacity_that_carries_half_the_heat": 0.35}, "heat_carriers_along_the_worst_direction": {"median_speed_km_per_s": 1.2, "median_lifetime_ps": 4.7, "percent_of_heat_capacity_that_carries_half_the_heat": 0.24}, "frequency_below_which_heat_is_carried_cm-1": {"50%": 32, "90%": 141}, "percent_of_heat_by_frequency_cm-1": {"0 to 25": 35, "25 to 50": 41, "50 to 75": 9, "75 to 100": 3, "100 to 125": 1, "125 to 150": 1, "150 to 175": 2, "175 to 200": 1, "200 to 225": 1, "225 to 250": 1, "over 250": 5}, "percent_of_heat_by_branch": {"1": 26, "2": 28, "3": 27, "4": 3, "5": 1, "6": 1, "7 to 42": 15}, "modes_that_carry_the_most_heat": [{"branch": 3, "at": "q = (1/9, 0, 0)", "equivalent_wavevectors": 2, "frequency_cm-1": 24, "speed_km_per_s": 4.3, "lifetime_ps": 16, "percent_of_heat": 5.8}, {"branch": 2, "at": "q = (1/9, 1/9, 0)", "equivalent_wavevectors": 4, "frequency_cm-1": 20, "speed_km_per_s": 2.5, "lifetime_ps": 9.8, "percent_of_heat": 2.1}, {"branch": 3, "at": "q = (1/9, 1/9, 0)", "equivalent_wavevectors": 4, "frequency_cm-1": 30, "speed_km_per_s": 3.7, "lifetime_ps": 4.6, "percent_of_heat": 2.1}, {"branch": 1, "at": "q = (1/9, 0, −1/7)", "equivalent_wavevectors": 2, "frequency_cm-1": 13, "speed_km_per_s": 2.1, "lifetime_ps": 18, "percent_of_heat": 1.6}, {"branch": 3, "at": "q = (1/9, 1/9, −1/7)", "equivalent_wavevectors": 4, "frequency_cm-1": 34, "speed_km_per_s": 3.7, "lifetime_ps": 3.2, "percent_of_heat": 1.5}, {"branch": 1, "at": "q = (1/9, 0, 0)", "equivalent_wavevectors": 2, "frequency_cm-1": 12, "speed_km_per_s": 2.2, "lifetime_ps": 16, "percent_of_heat": 1.5}, {"branch": 2, "at": "q = (0, 1/9, 0)", "equivalent_wavevectors": 2, "frequency_cm-1": 12, "speed_km_per_s": 2.1, "lifetime_ps": 18, "percent_of_heat": 1.5}, {"branch": 3, "at": "q = (0, 0, 1/7)", "equivalent_wavevectors": 2, "frequency_cm-1": 19, "speed_km_per_s": 3.1, "lifetime_ps": 7.8, "percent_of_heat": 1.5}], "heat_capacity_weighted_anharmonic_linewidth_percent_of_frequency": 7.5, "that_linewidth_without_four_phonon_scattering_percent": 5.0, "cubic_forces_at_classical_thermal_displacements_percent_of_harmonic": 26, "four_phonon_percent_of_heat_carrying_phonons_scattering": 19, "tunnelling_percent_of_conductivity": 33}, "ground_state": {"method": "r²SCAN+rVV10", "program": "our DFT code", "energy_above_hull_meV_per_atom": 0, "magnetic_order_without_4f_moments": "none"}, "notes_on_the_results": {"notes": ["The direction of the lowest principal value lies 5° from the normal to a and b.", "The conductivity would be 18% higher without four-phonon scattering, and unchanged in the relaxation-time approximation.", "Our own correction for the longest sound waves, which phono3py's mesh samples poorly, gives 10% of the conductivity.", "The grains' walls are taken to scatter every phonon. The conductivity in grains includes 0.19 W/(m K) of tunnelling, which was calculated again with the walls' scattering added to the modes' widths. The values by axis within one grain include tunnelling.", "Tunnelling isn't calculated again for the mean values without four-phonon scattering and with one isotope of each element, but is held at 0.19 W/(m K).", "By the fitted force constants, the lowest optical mode at Γ is 72 cm⁻¹, with 80% of its kinetic energy on K; and the lowest mode of the waves that double the cell, at q = (0, 0, 1/2), is 25 cm⁻¹, moving the atoms mostly along a, with 47% of its kinetic energy on Nd, 34% on S and 19% on Ge. Under 40 cm⁻¹ the fit can be off by tens of cm⁻¹, and can hide a weak instability. A mode can be low because its atoms are heavy, so these shares needn't show which atom is held most loosely.", "At 600 K its phonons are strongly damped. Heat then also shifts their frequencies, which is left out, and can change the value by a third or more.", "A separate calculation of its harmonic spectrum, by frozen waves, found no imaginary mode at its own wavevectors."]}, "run_times": {"this_property": ["Drawing of randomly displaced supercells: 2 s on 4 vCPUs (AMD EPYC).", "Our DFT code, r²SCAN+rVV10 single point, 146 runs: from 6 s (42 atoms, 6 k-points) to 40 s (70 atoms, 12 k-points) on 16 vCPUs (AMD EPYC), summing to 40 min.", "Our DFT code, r²SCAN DFPT permittivity and Born charges with their ground state (14 atoms, 48 k-points, 128-point k-mesh for the field's response in a reduced basis, 384-point k-mesh for the sum of the electric susceptibility): 2.5 min on 16 vCPUs (AMD EPYC).", "phono3py and FourPhonon, phonon Boltzmann transport with three-phonon scattering and randomly sampled four-phonon processes, after a fit of force constants to given forces (14 atoms, 567 three-phonon q-points): 9.2 min on 16 vCPUs (AMD EPYC).", "Together these used 14 vCPU-hours."]}}